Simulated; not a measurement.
{"series": "Capture at the (+3/+2) level of F_O in bixbyite In₂O₃, alone and with a neighbouring defect", "what_changes": "the neighbour", "about": "These values are gathered from the members' own records, and the series may have further members that aren't given here. A pair of members is compared in the methods that have both. The methods disagree on it if two put it in opposite orders, each by more than any stated margin, and it's otherwise too close to tell if one is within that margin. Signs are counted likewise. A percentage is null where the mean size is within the margin. Agreement between methods doesn't show that they're right.", "quantities": [{"quantity": "the level above the valence band, in eV", "methods_and_checks": ["DFT, in supercells of 120 to 224 sites, with the screened hybrid HSE06, r²SCAN with 1/ε∞ of exact exchange (DD-r²SCAN), the middle-range hybrid HISS and plain r²SCAN. Each has its own band edges and its own curves, along the line between the two charges' minima. A small v is a vacancy. HSE06's levels passed their lab check, missing 55 measured ones, mostly in Si, Ge and GaN, by 0.13 eV on average (10% of the gap), while HISS's and r²SCAN's failed it. HSE06's differences within a host missed by 0.14 eV, nearly their own mean size, its only three in oxides were about 0.4 eV too shallow, and no gate oxide or silicon nitride was checked."], "members": [{"member": "F_O–v_O", "note": "Its own record has further notes.", "HSE06": 2.16, "DD-r²SCAN": 2.66, "HISS": 2.84, "r²SCAN": 1.32}, {"member": "F_O–N_O", "note": "Its own record has further notes.", "HSE06": 1.08, "DD-r²SCAN": 1.61, "HISS": 1.69, "r²SCAN": 0.28}, {"member": "F_O–Mo_In", "note": "It lies on site 2 of In's 2 kinds (6 O at a mean 2.19 Å in the crystal). Its own record has further notes.", "HSE06": 1.98, "DD-r²SCAN": 2.28, "HISS": 2.24, "r²SCAN": 1.36}], "agreement": {"margin": 0.03, "all methods": {"on_each_member's_sign": {"agree": 3, "disagree": 0}, "on_each_pair's_order": {"agree": 2, "disagree": 1}}, "DD-r²SCAN against HSE06": {"on_each_member's_sign": {"agree": 3, "disagree": 0}, "on_each_pair's_order": {"agree": 3, "disagree": 0}, "mean_difference": 0.443, "mean_absolute_difference_as_percent_of_the_mean_size": 25.5, "mean_absolute_difference_in_changes_between_members_as_percent_of_their_mean_size": 21.3}, "HISS against HSE06": {"on_each_member's_sign": {"agree": 3, "disagree": 0}, "on_each_pair's_order": {"agree": 3, "disagree": 0}, "mean_difference": 0.517, "mean_absolute_difference_as_percent_of_the_mean_size": 29.7, "mean_absolute_difference_in_changes_between_members_as_percent_of_their_mean_size": 38.9}, "r²SCAN against HSE06": {"on_each_member's_sign": {"agree": 3, "disagree": 0}, "on_each_pair's_order": {"agree": 2, "disagree": 1}, "mean_difference": -0.753, "mean_absolute_difference_as_percent_of_the_mean_size": 43.3, "mean_absolute_difference_in_changes_between_members_as_percent_of_their_mean_size": 20.4}}}, {"quantity": "the mean of the two charges' relaxation energies, in eV", "methods_and_checks": ["DFT, in supercells of 120 to 224 sites, with the screened hybrid HSE06, r²SCAN with 1/ε∞ of exact exchange (DD-r²SCAN), the middle-range hybrid HISS and plain r²SCAN. Each has its own band edges and its own curves, along the line between the two charges' minima. A small v is a vacancy. These missed their lab check: 20 in HSE06, mostly in GaN, were too large by 0.17 eV on average (53% of their mean), as an offset and not a factor, though changes within a host were good to 28%."], "members": [{"member": "F_O–v_O", "note": "Its own record has further notes. HSE06's, DD-r²SCAN's, HISS's and r²SCAN's rest on an extended curve.", "DD-r²SCAN": 0.72, "HISS": 0.78, "r²SCAN": 0.48}, {"member": "F_O–N_O", "note": "Its own record has further notes. r²SCAN's rests on an extended curve.", "HSE06": 1.39, "DD-r²SCAN": 1.48, "HISS": 1.57, "r²SCAN": 1.18}, {"member": "F_O–Mo_In", "note": "It lies on site 2 of In's 2 kinds (6 O at a mean 2.19 Å in the crystal). Its own record has further notes. HSE06's and r²SCAN's rest on an extended curve.", "HSE06": 1.07, "DD-r²SCAN": 1.14, "HISS": 1.22, "r²SCAN": 0.84}]}, {"quantity": "the classical barrier to capturing an electron, in eV, where the level is in the gap and the curves give one under 2.5", "methods_and_checks": ["DFT, in supercells of 120 to 224 sites, with the screened hybrid HSE06, r²SCAN with 1/ε∞ of exact exchange (DD-r²SCAN), the middle-range hybrid HISS and plain r²SCAN. Each has its own band edges and its own curves, along the line between the two charges' minima. A small v is a vacancy. These missed their lab check: half of 16 in HSE06 were 0.12 to 2.3 eV where the measured activation energy is under 0.09, so a high one doesn't show that the real capture is slow."], "members": [{"member": "F_O–v_O", "note": "Its own record has further notes. HSE06's, DD-r²SCAN's, HISS's and r²SCAN's rest on an extended curve.", "HSE06": 0.0, "DD-r²SCAN": 0.02, "HISS": 0.0, "r²SCAN": 0.0}, {"member": "F_O–N_O", "note": "Its own record has further notes. HSE06's and r²SCAN's rest on an extended curve.", "HSE06": 0.0, "DD-r²SCAN": 0.03, "HISS": 0.01, "r²SCAN": 0.0}, {"member": "F_O–Mo_In", "note": "It lies on site 2 of In's 2 kinds (6 O at a mean 2.19 Å in the crystal). Its own record has further notes. HSE06's, DD-r²SCAN's, HISS's and r²SCAN's rest on an extended curve.", "HSE06": 0.05, "DD-r²SCAN": 0.0, "HISS": 0.0, "r²SCAN": 0.08}], "agreement": {"margin": 0.03, "all methods": {"on_each_member's_sign": {"agree": 0, "disagree": 0, "too_close_to_tell": 3}, "on_each_pair's_order": {"agree": 0, "disagree": 0, "too_close_to_tell": 3}}, "DD-r²SCAN against HSE06": {"on_each_member's_sign": {"agree": 0, "disagree": 0, "too_close_to_tell": 3}, "on_each_pair's_order": {"agree": 0, "disagree": 0, "too_close_to_tell": 3}, "mean_difference": 0.0, "mean_absolute_difference_as_percent_of_the_mean_size": null, "mean_absolute_difference_in_changes_between_members_as_percent_of_their_mean_size": 160.0}, "HISS against HSE06": {"on_each_member's_sign": {"agree": 0, "disagree": 0, "too_close_to_tell": 3}, "on_each_pair's_order": {"agree": 0, "disagree": 0, "too_close_to_tell": 3}, "mean_difference": -0.0133, "mean_absolute_difference_as_percent_of_the_mean_size": null, "mean_absolute_difference_in_changes_between_members_as_percent_of_their_mean_size": 120.0}, "r²SCAN against HSE06": {"on_each_member's_sign": {"agree": 1, "disagree": 0, "too_close_to_tell": 2}, "on_each_pair's_order": {"agree": 2, "disagree": 0, "too_close_to_tell": 1}, "mean_difference": 0.01, "mean_absolute_difference_as_percent_of_the_mean_size": null, "mean_absolute_difference_in_changes_between_members_as_percent_of_their_mean_size": 60.0}}}, {"quantity": "the classical barrier to capturing a hole, in eV, where the level is in the gap and the curves give one under 2.5", "methods_and_checks": ["DFT, in supercells of 120 to 224 sites, with the screened hybrid HSE06, r²SCAN with 1/ε∞ of exact exchange (DD-r²SCAN), the middle-range hybrid HISS and plain r²SCAN. Each has its own band edges and its own curves, along the line between the two charges' minima. A small v is a vacancy. These missed their lab check: half of 16 in HSE06 were 0.12 to 2.3 eV where the measured activation energy is under 0.09, so a high one doesn't show that the real capture is slow."], "members": [{"member": "F_O–v_O", "note": "Its own record has further notes."}, {"member": "F_O–N_O", "note": "Its own record has further notes.", "HSE06": 0.01, "DD-r²SCAN": 0.01, "HISS": 0.01}, {"member": "F_O–Mo_In", "note": "It lies on site 2 of In's 2 kinds (6 O at a mean 2.19 Å in the crystal). Its own record has further notes. HSE06's, DD-r²SCAN's, HISS's and r²SCAN's rest on an extended curve.", "r²SCAN": 0.06}]}]}